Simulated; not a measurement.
{"property": "capture of carriers at a defect's level", "host": "wurtzite GaN", "formula": "GaN", "space_group": "P6_3mc", "defect": "F on a site of N next to Sn on a site of Ga", "symbol": "F_N–Sn_Ga", "level": "(+3/+2)", "series": ["Capture at the levels of F_N–Sn_Ga in wurtzite GaN", "Capture at the (+3/+2) level of F_N in wurtzite GaN, alone and with a neighbouring defect", "Capture at the (+3/+2) level of Sn_Ga in wurtzite GaN, alone and with a neighbouring defect"], "method": "Every value is calculated by DFT, and not measured, in our plane-wave PAW DFT code. Each is under its method's name: the screened hybrid HSE06; DD-r²SCAN, which is r²SCAN with a share of 1/ε∞ = 0.184 of unscreened exact exchange; the middle-range hybrid HISS; or plain r²SCAN, whose gap is too narrow. The cell has 156 sites, on r²SCAN's lattice, with one mean-value k-point and smooth cutoffs centred on 510 eV (HSE06 and HISS) and 570 eV (DD-r²SCAN and r²SCAN). Each charge's start came from a search of many sites, shapes and spins in r²SCAN and HSE06, on an earlier build. HSE06 relaxed those starts. To find two states that a downhill path joins, one charge's structure is then given the other charge and relaxed. Each method relaxed both states at those spins, and followed each along the line through the minima, with closed shells kept unpolarised. Lower electronic states were searched for at both minima's structures, and not at the other points. The points take a looser SCF tolerance than the default, which moved a test's energy by under 0.2 meV. Where the carrier leaves its orbital on the defect, the difference of the two curves is extended as a straight line. Levels have Kumagai and Oba's correction (Phys. Rev. B 89, 195205), and count from that method's own band edges. The ions beyond the cell are added, as a second vibration that a point charge displaces, to the relaxation energies, Huang–Rhys factors, light, barriers and cross-sections. Cross-sections follow Alkauskas, Yan and Van de Walle (Phys. Rev. B 90, 075202), on each method's anharmonic curves. All take HSE06's electron–phonon coupling with the bands within 26 meV of the edge, uncorrected for the cell's charge, and a point charge's Sommerfeld factor at HSE06's harmonic mean mass. That analysis is by our own code. There is no spin–orbit coupling, dispersion term, vibrational entropy or narrowing of the gap by vibrations.", "lab_check": {"result": "This kind missed most of the marks that were set before it was compared with measurements. Only its levels passed. The figures are HSE06's, mostly for Si, Ge and GaN, and no gate oxide or silicon nitride was checked.", "levels": "Passed in HSE06 and DD-r²SCAN, and missed in the other two. 55 of 57 were found, and missed by 0.13 eV on average (10% of the gap), and by up to 0.67. DD-r²SCAN's missed by 0.13, HISS's by 0.18 and r²SCAN's by 0.28. Differences within a host missed by 0.14 eV, which is 90% of their mean size, though those over 0.2 eV had the right sign in 93% of pairs. The only three in oxides (Ga₂O₃ and ZnO) were all about 0.4 eV too shallow (34 to 71% of their depth). HSE06's gaps of GaN and AlN are 8% too narrow, and the other hybrids' 5 to 16% too wide. Oxides' gaps may be further off.", "relaxation_energies": "Missed. 20 were too large by 0.17 eV on average (53% of the measured mean), as an offset and not a factor, and the other hybrids' were larger still. In GaN about 0.07 eV of that comes from how the measured ones are defined. Changes within a host were good to 28%, and those over 0.1 eV had the right sign in 96% of pairs. Ten phonon energies were 37% too low, largely as they leave out the ions beyond the cell.", "light": "Missed. All 16 energies were too low, by 0.45 eV on average (17%; DD-r²SCAN's missed by 12% and HISS's by 11%) and by up to 1.3 in ZnO, though changes over 0.2 eV within a host all had the right sign. Ten widths in GaN were within 11% on average, but their order was unreliable.", "cross_sections": "Missed badly. 30 of 44 got a value. The 16 that release under three times their relaxation energy were off by a median factor of 10, and by up to 10⁵. The other 14 were off by a median factor of about 6,000, and by up to 10¹⁰ or more, nearly all too low, as were all 7 at attractive centres.", "barriers": "Missed. The cross-sections' own had a value for only 11, which missed by 0.02 eV on average, or as much as their size. Of the 16 classical barriers on the curves, 8 were under 0.1 eV, and the rest were 0.12 to 2.3 eV. So a high barrier or a small cross-section here doesn't show that the real capture is slow."}, "known_error": "A random sample, of 69 levels of 25 defects, was repeated in HSE06 in a cell about twice as large, at one k-point. In gaps over 2 eV the levels moved by 0.3% of the gap on average, the relaxation energies by 1.5% of their mean and the barriers by 5% of theirs. In narrower gaps those were 1.3%, 7% and 27%, the last mostly in a few cases. Cross-sections typically moved under twofold, but at worst by over 10⁵ (in Ge). By the later, fuller set of those repeats, about one in nine distances between the minima, and one in seven Huang–Rhys factors, moved by 10% or more. Searching 26 crossings in all coordinates changed their barriers by about 20% of their mean, and lowered 5 by over 0.1 eV. In a small cell, VASP's HSE06 repeated 172 sums of the two relaxation energies to 0.3% of their mean in the wider gaps, and to 0.5% in the narrower. In one more it ended in another electronic state, and was 55% higher. A barrier that rests on an extended curve is rough. Searching 61 defects again, with three times the random moves, found a lower state at 7 of their 183 stable charges (4%).", "definitions": "Q is the mass-weighted distance along the straight line from the higher charge's minimum (x = 0) to the lower's (x = 1). A charge's relaxation energy is its energy at the other's structure above its own minimum. Its phonon energy is from the cell's curvature along Q about that minimum, and its Huang–Rhys factor counts the phonons in its relaxation. A barrier on the curves is the least classical energy at which the two states meet, with the carrier at its band's edge. Tunnelling or a crossing off the line can make a real activation energy far lower, and a repulsive centre's field adds to it. Marcus's is (released − λ)²/4λ, for the mean relaxation energy λ, where the two are within twofold. A capture is inverted if it releases more than the final charge's relaxation energy. Light's energies are vertical ones, between the level and that band's edge. They're given where they lie in the gap and both charges keep the carrier on the defect, and don't show that it glows. A width is at half height, for a Gaussian. It takes one vibration along the line for all those in the cell, and so is narrower than they would give wherever soft and stiff ones both take part. A cross-section is for direct capture by many phonons alone, into one final structure, and is the coefficient over √(3kT/m), with the density-of-states mass. It leaves out capture through excited or hydrogen-like states, other vibrations, Auger capture and light, so a real one can be far larger. The carrier is taken to be in its band, though many oxides trap holes by themselves. A host's atom between the sites, with an empty site beside it, has sometimes just swung aside by about 1 Å, with its bonds whole. A small v is a vacancy.", "notes_with_values_in_HSE06_unless_they_name_another_method": ["Some of these results are doubtful; see the notes after them."], "band_gap_eV": {"HSE06": 3.21, "DD-r²SCAN": 3.69, "HISS": 4.06, "r²SCAN": 2.36}, "level_above_valence_band_eV": {"HSE06": 1.32, "DD-r²SCAN": 1.49, "HISS": 1.75, "r²SCAN": 0.71}, "distance_between_the_minima_u½Å": {"HSE06": 3.64, "DD-r²SCAN": 3.65, "HISS": 3.66, "r²SCAN": 3.62}, "longest_move_of_an_atom_Å": {"HSE06": 0.62, "DD-r²SCAN": 0.64, "HISS": 0.64, "r²SCAN": 0.61}, "part_of_each_relaxation_energy_from_ions_beyond_the_cell_eV": 0.14, "states": [{"charge": 3, "net_spin_μB": 0, "structure_in_HSE06": "One F lies on a 4-fold site of N, with 1 Sn at 2.14 Å and 3 Ga at 2.26 to 2.38 Å. One Sn lies on a 4-fold site of Ga, with 3 N at 1.99 to 2.00 Å and 1 F at 2.14 Å. Those two atoms are 2.14 Å apart.", "relaxation_energy_eV": {"HSE06": 1.25, "DD-r²SCAN": 1.3, "HISS": 1.41, "r²SCAN": 1.13}, "phonon_energy_meV": {"HSE06": 30, "DD-r²SCAN": 31, "HISS": 33, "r²SCAN": 29}, "Huang_Rhys_factor": {"HSE06": 39.0, "DD-r²SCAN": 39.0, "HISS": 41.0, "r²SCAN": 36.0}}, {"charge": 2, "net_spin_μB": 1, "structure_in_HSE06": "One F lies 0.61 Å from a 4-fold site of N, with 3 Ga at 2.09 to 2.12 Å and 1 Sn at 2.58 Å. One Sn lies on a 4-fold site of Ga, with 3 N at 2.05 to 2.06 Å and 1 F at 2.58 Å. Those two atoms are 2.58 Å apart.", "relaxation_is_a_rough_one_from_an_extended_curve_in": "r²SCAN", "relaxation_energy_eV": {"HSE06": 1.25, "DD-r²SCAN": 1.36, "HISS": 1.48, "r²SCAN": 1.18}, "phonon_energy_meV": {"HSE06": 29, "DD-r²SCAN": 30, "HISS": 31, "r²SCAN": 28}, "Huang_Rhys_factor": {"HSE06": 40.0, "DD-r²SCAN": 42.0, "HISS": 45.0, "r²SCAN": 39.0}}], "electron_capture": {"reaction": "F_N–Sn_Ga(+3) + e⁻ → F_N–Sn_Ga(+2)", "centre": "attractive", "energy_released_eV": {"HSE06": 1.9, "DD-r²SCAN": 2.2, "HISS": 2.3, "r²SCAN": 1.65}, "barrier_rests_on_an_extended_curve_in": "HSE06, DD-r²SCAN, HISS and r²SCAN", "barrier_on_the_curves_eV": {"DD-r²SCAN": "0.2 to 0.3, by where the extension begins", "HISS": "0.2 to 0.3, by where the extension begins", "r²SCAN": 0.07}, "Marcus's_barrier_eV": {"HSE06": 0.08, "DD-r²SCAN": 0.14, "HISS": 0.13, "r²SCAN": 0.05}, "emitted_light_eV": {"HSE06": 0.65, "DD-r²SCAN": 0.84, "HISS": 0.83}, "its_width_at_0_K_eV": {"HSE06": 0.39, "DD-r²SCAN": 0.4, "HISS": 0.43}, "absorbed_light_that_frees_the_carrier_eV": {"HSE06": 3.15, "DD-r²SCAN": 3.5, "HISS": 3.72}, "doubts_on_the_cross_section": "A value over 2.1e-13 cm² passes what s-wave scattering allows at 300 K, so it only shows that the capture is very fast.", "direct_multiphonon_cross_section_at_300_K_cm²": {"HSE06": 7.7e-14, "r²SCAN": 8.1e-13}, "in_HSE06": {"coupling_eV_per_u½Å": 0.12, "coupling_taken_at": "F_N–Sn_Ga(+2)", "Sommerfeld_factor_at_300_K": 22.0, "coefficient_at_300_K_cm³_per_s": 2e-06, "cross_section_cm²": {"150 K": 6.5e-14, "450 K": 1.1e-13}, "its_activation_energy_near_300_K_eV": 0.02}}, "hole_capture": {"reaction": "F_N–Sn_Ga(+2) + h⁺ → F_N–Sn_Ga(+3)", "centre": "repulsive", "energy_released_eV": {"HSE06": 1.32, "DD-r²SCAN": 1.49, "HISS": 1.75, "r²SCAN": 0.71}, "barrier_on_the_curves_eV": {"HSE06": 0.0, "DD-r²SCAN": 0.01, "HISS": 0.03, "r²SCAN": 0.05}, "Marcus's_barrier_eV": {"HSE06": 0.0, "DD-r²SCAN": 0.0, "HISS": 0.02, "r²SCAN": 0.04}, "emitted_light_eV": {"HSE06": 0.06, "DD-r²SCAN": 0.19, "HISS": 0.34}, "absorbed_light_that_frees_the_carrier_eV": {"HSE06": 2.56, "DD-r²SCAN": 2.85, "HISS": 3.23}, "no_cross_section": "No usable electron–phonon coupling was obtained."}, "agreement_between_methods": {"the_level_lies": {"in the gap's lower half": "HSE06, DD-r²SCAN, HISS and r²SCAN"}, "the_lower_barrier_on_the_curves_is": {"the hole's": "HSE06", "neither, within 0.05 eV or both too high": "r²SCAN"}, "the_electron's_capture_is": {"inverted": "HSE06, DD-r²SCAN, HISS and r²SCAN"}, "the_hole's_capture_is": {"inverted": "HSE06, DD-r²SCAN and HISS", "not inverted": "r²SCAN"}, "range_of_λ_among_the_hybrids_as_percent_of_its_mean": 15}, "atoms_in_HSE06": {"orbital_that_takes_the_carrier": "By Löwdin's projections at x = 0.5 and one k-point, which can make like atoms differ, it has 39% on Sn1 (mostly p), 9% on N3 (mostly p), 8% on N2 (mostly p), 8% on N1 (mostly p) and 6% on F1 (mostly p), and 4% on the half of the atoms that is furthest from the defect.", "bonds_and_near_distances_that_change_most_Å_from_+3_to_+2": ["F1–Sn1 2.136 → 2.576", "Ga3–F1 2.381 → 2.121", "Ga2–F1 2.262 → 2.091", "Ga1–F1 2.259 → 2.092", "N1–Sn1 1.991 → 2.054", "N2–Sn1 1.992 → 2.055"], "columns": "atom | place at x = 0, in Å from the defect's middle | move to x = 1, in Å | moments at x = 0 and 1, in μB | Bader charges likewise", "nearest_atoms": ["F1 | -0.88 0.51 -0.33 | -0.49 0.28 -0.26 | 0.00 0.09 | -0.83 -0.86", "Sn1 | 0.88 -0.51 0.33 | -0.15 0.09 -0.03 | 0.00 0.39 | 2.12 1.62", "N1 | 2.39 0.57 -0.40 | 0.03 -0.03 0.02 | 0.00 0.08 | -1.63 -1.65", "N2 | 0.69 -2.35 -0.40 | 0.04 -0.01 0.02 | 0.00 0.09 | -1.63 -1.65", "N3 | 0.70 -0.41 2.32 | 0.04 -0.03 0.04 | 0.00 0.10 | -1.63 -1.64", "Ga1 | -0.89 2.65 0.38 | -0.02 -0.05 -0.03 | 0.00 0.02 | 1.69 1.70", "Ga2 | -2.75 -0.56 0.38 | 0.03 0.04 -0.03 | 0.00 0.02 | 1.69 1.70", "Ga3 | -0.89 0.51 -2.71 | -0.02 0.01 0.07 | 0.00 0.01 | 1.68 1.71"]}, "curves_in_HSE06": {"columns": "x | Q in u½Å | the cell's energy in eV above its own minimum, of F_N–Sn_Ga(+3) | of F_N–Sn_Ga(+2). Brackets mark a point that the curve leaves out, as one charge's electrons are changing their state there or before it, and a dash one that wasn't obtained.", "points": ["-1.05 | -3.81 | 2.677 | –", "-0.83 | -3.04 | 1.464 | –", "-0.60 | -2.18 | 0.653 | (2.175)", "-0.33 | -1.19 | 0.172 | (1.614)", "0.00 | 0.00 | 0.000 | 1.103", "0.17 | 0.61 | 0.037 | 0.823", "0.33 | 1.21 | 0.142 | 0.551", "0.50 | 1.82 | 0.308 | 0.319", "0.67 | 2.43 | 0.527 | 0.144", "0.83 | 3.04 | 0.796 | 0.036", "1.00 | 3.64 | 1.109 | 0.000", "1.33 | 4.84 | 1.835 | 0.139", "1.68 | 6.13 | 2.742 | 0.595", "2.05 | 7.48 | (3.728) | 1.394", "2.45 | 8.92 | – | 2.574"]}, "host_crystal": {"primitive_cell_Å": ["3.1839 0.0000 0.0000", "-1.5920 2.7574 0.0000", "0.0000 0.0000 5.1846"], "supercell_matrix": [[3, -1, 1], [-2, -3, 2], [1, -2, -2]], "nearest_image_Å": 12.6, "means_over_directions_in_r²SCAN": {"optical_permittivity": 5.43, "static_permittivity": 9.95, "mean_longitudinal_optical_phonon_meV": 91}, "masses_of_one_band_and_valley_in_HSE06": {"electron": {"density_of_states": 0.2, "harmonic_mean": 0.2}, "hole": {"density_of_states": 1.4, "harmonic_mean": 0.51}}}, "notes_on_the_results": {"notes_with_values_in_HSE06_unless_they_name_another_method": ["This F_N–Sn_Ga(+3) lies 0.04 eV above the lowest that was found at that charge. The level between the two charges' lowest states is at 1.36 eV from the valence band's edge.", "F_N–Sn_Ga(+2) is never the lowest charge (a negative U), by at least 0.10 eV: +3 and +1 are equal at 1.26 eV from the valence band's edge.", "In the search for starts this pair at +3 lay above its separated parts at every Fermi level, so there it isn't bound, and would last only while they can't move.", "In HSE06, DD-r²SCAN, HISS and r²SCAN an atom moves by over 0.6 Å, so one straight vibration describes the change only roughly."]}, "run_times": ["HSE06 relaxation and search for lower electronic states in our DFT code, 3 runs (156 atoms): 22 to 28 s each on one H100.", "HSE06 in our DFT code: both charges' relaxations, the points of both curves, and the searches for lower electronic states (156 atoms): 236 s on one H100.", "HSE06 relaxation of the perfect supercell, and band edges in the primitive cell, in our DFT code (156 atoms): 16 s on one H200.", "HSE06 electron–phonon couplings with the band edges in our DFT code (156 atoms): 126 s on one H100.", "DD-r²SCAN in our DFT code: both charges' relaxations, the points of both curves, and the searches for lower electronic states (156 atoms): 248 s on one H100.", "DD-r²SCAN relaxation of the perfect supercell, and band edges in the primitive cell, in our DFT code (156 atoms): 23 s on one H200.", "HISS in our DFT code: both charges' relaxations, the points of both curves, and the searches for lower electronic states (156 atoms): 301 s on one H100.", "HISS relaxation of the perfect supercell, and band edges in the primitive cell, in our DFT code (156 atoms): 27 s on one H200.", "r²SCAN in our DFT code: both charges' relaxations, the points of both curves, and the searches for lower electronic states (156 atoms): 836 s on 32 vCPUs (Intel Xeon 6975P-C).", "r²SCAN relaxation of the perfect supercell, and band edges in the primitive cell, in our DFT code (156 atoms): 24 s on 32 vCPUs (AMD EPYC)."]}